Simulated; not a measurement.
{"stack_from_the_bottom_up": "Cu(111) | 6 atomic planes of TiN(001) | Cu(111)", "subject": "The electrical resistance and the adhesion of a thin crystalline layer between two conductors, as at the floor of a via in a chip's wiring.", "series": ["Conductors on both sides of 6 atomic planes of TiN(001) (what changes is the conductor, and with it the match of the lattices)", "Films of TiN(001) between two crystals of Cu(111) (what changes is the film's thickness)"], "method": {"structure": "Plane-wave PAW r²SCAN in our DFT code, at 0 K, with a smooth cutoff centred on 510 eV and no spin–orbit coupling. The slab has 86 atoms and 27 Å², with vacuum beyond it and a dipole correction. Its crystals share one plane lattice, at which each bulk was relaxed along the normal. Each lead's outer planes keep that bulk's spacing, and the upper ones move as one block. The rest was relaxed with 28 k-points in the plane and 0.2 eV of Gaussian smearing, without spin.", "search": "The learned potentials PET-MAD-XS and PET-MAD proposed forms, in 360 relaxations and short anneals. Those varied each crystal's translation and twin, and the number of each lead's atoms at its face (by whole formula units), which come from or go to its bulk. 2 of 2 independent searches ended within 0.01 J/m² of PET-MAD's lowest. r²SCAN relaxed 6 forms, and the lowest that kept both leads' crystals whole is given. The faces, their terminations and orientation, and the repeat were chosen, and not searched. The interfaces were kept sharp, so mixing and reaction weren't tried.", "resistance": "Landauer transmission at zero bias between two semi-infinite perfect crystals, from plane-wave PAW DFT in our DFT code, in r²SCAN, PBEsol and LAK (the meta-GGA of Lebeda, Aschebrock and Kümmel), all on one structure. The junction's potential comes from a slab of 136 atoms, with about 15 Å or more of each crystal, k-points that span 38 Å or more, a Gaussian smearing of 0.1 eV and no search for lower electronic states. Each crystal's potential comes from a bulk run of its own. The plane waves fade out smoothly around 510 eV in r²SCAN, 480 eV in PBEsol and 570 eV in LAK. The conductance per area, G, is averaged over the electrons' energies at 300 K, with the atoms at rest, and is summed over 178 inequivalent k-points in r²SCAN, on a fixed mesh of 22×16. With G₁ and G₂ the perfect crystals' ballistic conductances, the specific resistance is 1/G − (1/G₁ + 1/G₂)/2, a formula that takes the arriving electrons' directions to be randomised. 1 fΩ m² is 10⁻¹⁵ Ω m².", "adhesion": "The work of adhesion parts two materials. A bare lead is left with a perfect, pure face, for which any atoms come from or go to its bulk, and a film stays on its other side. The stack has the same layers from both ends, so only its upper side was parted. Each half keeps the stack's plane lattice, and was shaken and relaxed by r²SCAN, with no search for reconstructions. The energies are single points with 64 k-points and 0.15 eV of smearing, extrapolated to none, each with a search for lower electronic states, which tries other magnetic orders in r²SCAN only. PBEsol and RPBE use r²SCAN's structures, scaled evenly to their own mean volume of the two leads."}, "checks_and_errors": {"resistance": "This method missed its lab check. On sharp joins of 27 pairs of elemental metals, the main method differed from the resistances measured in cold, mostly sputtered multilayers by a factor of 1.8 on average, with 16 too high, and several off by over threefold. A magnet counted by a quarter of the sum of its two spins' resistances. Without the 4 pairs that mix most in those samples the mean factor was 1.6. Where two pairs' measurements differ by over 75%, it ordered them rightly 83% of the time. Through a layer of h-BN it was many orders of magnitude under the one measurement, whose transferred sheet may not have been in clean contact. We found no usable measurement for a conducting liner, a residue or a compound's join. As a second code, SIESTA with TBtrans repeated 88 of our smaller junctions in PBEsol, on the same structures and by the same formula. Of those, 53 had a liner or residue, and 81 were drawn at random. It gave no result on 2 more. It hadn't finished 2 more. Our DFT code's whole resistance differed from SIESTA's by a median 1.9%, and by at most 17%.", "adhesion": "Works of adhesion missed our lab check, on 12 similar pairs, nearly all with Cu. Clean cells at 0 K differed from the measurements, most of which were made hot, by 99% of their size on average (10 too high).", "our_tests_of_these_stacks": "In 12 stacks, longer leads with refined k-points moved the resistance by under 4%, but by 9% through graphene. In eight, denser k-points moved the work by under 1%. Relaxing 4 Å more of each lead moved the work by up to 3%, and the resistance by up to 4% in six joins and by 5, 9 and 21% through three crystalline films. In 11 such stacks drawn at random, a search of twice the effort from another seed found a form over 0.01 J/m² lower once, by 0.08 J/m². The match matters more: Mo(001) | TiN(001) | Mo(001) had about three times the resistance and twice the adhesion with Mo[100] along TiN[110], atom for atom, as with their cube axes aligned, at 8:9 cells.", "limits": "The film has no vacancies or grain boundaries, and its atoms are at rest, so it lacks a real film's own resistivity, and its resistance needn't rise with its thickness. A real liner is often amorphous, off its formula or oxidised. A small repeat has no widely spaced misfit dislocations, and fixes the crystals' orientation and strain."}, "layers_in_r²SCAN": {"lower Cu": {"crystal": "fcc", "surface_cells": 5, "principal_strains_in_the_plane_percent": [0.1, -1.1], "strain_along_the_normal_percent": 0.3}, "TiN": {"crystal": "rock salt", "surface_cells": 3, "principal_strains_in_the_plane_percent": [2.3, -0.3], "height_from_its_lowest_atom_to_its_highest_A": 10.56, "mean_and_largest_distance_of_an_atom_from_its_crystal's_site_A": [0.02, 0.05], "least_angle_between_its_closest_rows_of_metal_atoms_and_those_of_the_crystal_below_deg": 14}, "upper Cu": {"crystal": "fcc", "surface_cells": 5, "principal_strains_in_the_plane_percent": [0.1, -1.1], "strain_along_the_normal_percent": 0.3, "least_angle_between_its_closest_rows_of_metal_atoms_and_those_of_the_crystal_below_deg": 14, "orientation": "the lower lead's"}, "atoms_added_to_the_lower_and_the_upper_lead's_perfect_face": [0, 0]}, "resistance": {"by_method": {"r²SCAN": {"specific_resistance_fOhm_m2": 2.37, "conductance_per_fOhm_m2": 0.3061, "perfect_crystal's_ballistic_conductance_per_fOhm_m2": 1.12, "percent_of_channels_reflected": 72.6, "change_in_the_resistance_on_every_other_k_point_percent": -3.1}, "PBEsol": {"specific_resistance_fOhm_m2": 2.34, "conductance_per_fOhm_m2": 0.309, "perfect_crystal's_ballistic_conductance_per_fOhm_m2": 1.12, "percent_of_channels_reflected": 72.3, "change_in_the_resistance_on_every_other_k_point_percent": -3.1}, "LAK": {"specific_resistance_fOhm_m2": 2.36, "conductance_per_fOhm_m2": 0.307, "perfect_crystal's_ballistic_conductance_per_fOhm_m2": 1.12, "percent_of_channels_reflected": 72.5, "change_in_the_resistance_on_every_other_k_point_percent": -1.7}}, "range_across_methods_as_percent_of_their_mean": 1.3, "what_it_adds_to_a_via_of_10_by_10_nm_in_r²SCAN_ohm": 23.7}, "adhesion": {"TiN | upper Cu": {"work_of_adhesion_J_m2": {"r²SCAN": 1.31, "PBEsol": 1.42, "RPBE": 0.71}, "work_functions_of_the_parted_faces_in_r²SCAN_eV": {"lower half": 2.8, "upper half": 4.86}}}, "other_low_forms": [{"r²SCAN_energy_over_the_given_form_J_m2": 0.029, "r²SCAN_specific_resistance_fOhm_m2": 2.54}], "bonds_and_charges_in_r²SCAN": {"lower Cu | TiN": {"spacing_of_the_two_first_layers_A": 2.4, "their_ranges_of_heights_A": [0.54, 0.06], "pairs_of_the_two_materials": {"Cu-N": {"shortest_A": 2.14, "within_2.44_A": {"per_nm2": 7.3, "mean_A": 2.14}}, "Cu-Ti": {"shortest_A": 2.63, "within_3.32_A": {"per_nm2": 40.1, "mean_A": 2.94}}}, "atoms_at_the_interface": {"lower Cu": {"Cu": {"atoms": 5, "mean_bader_charge_e": -0.07}}, "TiN": {"Ti": {"atoms": 3, "mean_bader_charge_e": 1.83}, "N": {"atoms": 3, "mean_bader_charge_e": -1.72}}}}, "TiN | upper Cu": {"spacing_of_the_two_first_layers_A": 2.4, "their_ranges_of_heights_A": [0.06, 0.54], "pairs_of_the_two_materials": {"N-Cu": {"shortest_A": 2.13, "within_2.44_A": {"per_nm2": 7.3, "mean_A": 2.14}}, "Ti-Cu": {"shortest_A": 2.63, "within_3.32_A": {"per_nm2": 40.1, "mean_A": 2.95}}}, "atoms_at_the_interface": {"TiN": {"Ti": {"atoms": 3, "mean_bader_charge_e": 1.83}, "N": {"atoms": 3, "mean_bader_charge_e": -1.72}}, "upper Cu": {"Cu": {"atoms": 5, "mean_bader_charge_e": -0.07}}}}, "the leads' deeper relaxed planes": {"lower Cu": {"Cu": {"atoms": 10, "mean_bader_charge_e": 0.01}}, "upper Cu": {"Cu": {"atoms": 10, "mean_bader_charge_e": 0.01}}}, "net_bader_charge_e_per_nm2": {"lower Cu": -1.0, "TiN": 2.0, "upper Cu": -1.0}}, "structure": {"about": "The relaxed slab. Its first 10 atoms and its next 10 are perfect crystal, which the lower and the upper lead continue.", "cell_A": [[4.3303, 0.0, 0.0], [-2.1652, 6.3302, 0.0], [0.0, 0.0, 46.0]], "atoms_A": [["Cu", 1.505, 5.064, 8.572], ["Cu", 3.671, 1.266, 8.572], ["Cu", -0.66, 3.798, 8.572], ["Cu", 1.505, 0.0, 8.572], ["Cu", 1.505, 2.532, 8.572], ["Cu", 2.964, 0.0, 6.5], ["Cu", 2.964, 2.532, 6.5], ["Cu", -1.366, 5.064, 6.5], ["Cu", 0.799, 1.266, 6.5], ["Cu", 0.799, 3.798, 6.5], ["Cu", -0.712, 3.384, 36.346], ["Cu", -0.712, 5.916, 36.346], ["Cu", 1.453, 2.118, 36.346], ["Cu", 1.453, 4.65, 36.346], ["Cu", 3.618, 0.852, 36.346], ["Cu", -0.006, 2.118, 38.418], ["Cu", -0.006, 4.65, 38.418], ["Cu", 2.159, 0.852, 38.418], ["Cu", 2.159, 3.384, 38.418], ["Cu", 2.159, 5.916, 38.418], ["Cu", 3.667, 1.336, 15.084], ["Cu", -0.648, 3.79, 14.549], ["Cu", -0.663, 6.243, 15.082], ["Cu", 1.514, 2.542, 14.68], ["Cu", 1.513, 5.04, 14.676], ["Cu", 2.934, 2.498, 12.655], ["Cu", -1.395, 5.087, 12.655], ["Cu", 0.717, 1.23, 12.81], ["Cu", 0.802, 3.792, 12.606], ["Cu", 2.882, 0.025, 12.808], ["Cu", 2.238, 3.797, 10.604], ["Cu", 0.027, 0.012, 10.657], ["Cu", 0.055, 2.515, 10.627], ["Cu", 0.056, 5.079, 10.628], ["Cu", 2.191, 1.252, 10.656], ["Ti", 1.482, 5.88, 17.24], ["Ti", -0.684, 3.787, 17.179], ["Ti", 1.482, 1.691, 17.242], ["N", 1.485, 3.786, 17.229], ["N", 3.65, 1.663, 17.195], ["N", -0.681, 5.909, 17.196], ["Ti", 1.484, 3.785, 19.313], ["Ti", 3.649, 1.69, 19.306], ["Ti", -0.682, 5.884, 19.31], ["N", 1.483, 1.673, 19.279], ["N", 1.484, 5.899, 19.278], ["N", -0.682, 3.786, 19.263], ["Ti", 1.483, 1.679, 21.402], ["Ti", 1.483, 5.893, 21.403], ["Ti", -0.682, 3.786, 21.413], ["N", -0.682, 5.898, 21.41], ["N", 1.483, 3.786, 21.42], ["N", 3.649, 1.675, 21.412], ["Ti", -0.682, 5.897, 23.505], ["Ti", 1.483, 3.789, 23.515], ["Ti", 3.649, 1.672, 23.516], ["N", -0.681, 3.785, 23.508], ["N", 1.483, 1.677, 23.505], ["N", 1.484, 5.896, 23.497], ["Ti", -0.682, 3.798, 25.607], ["Ti", 1.483, 1.662, 25.612], ["Ti", 1.483, 5.897, 25.604], ["N", 3.649, 1.678, 25.639], ["N", -0.682, 5.896, 25.654], ["N", 1.483, 3.783, 25.638], ["Ti", 3.65, 1.661, 27.677], ["Ti", -0.679, 5.894, 27.738], ["Ti", 1.485, 3.801, 27.675], ["N", 1.482, 5.894, 27.689], ["N", -0.683, 3.773, 27.721], ["N", 1.482, 1.689, 27.723], ["Cu", 3.614, 0.837, 30.246], ["Cu", -0.704, 3.46, 29.83], ["Cu", -0.72, 5.915, 30.368], ["Cu", 1.461, 2.037, 29.84], ["Cu", 1.449, 4.669, 30.233], ["Cu", 2.158, 5.916, 32.311], ["Cu", 0.079, 2.151, 32.112], ["Cu", 0.028, 4.622, 32.261], ["Cu", 2.19, 0.881, 32.264], ["Cu", 2.244, 3.355, 32.105], ["Cu", -1.426, 4.633, 34.289], ["Cu", 0.738, 0.866, 34.291], ["Cu", 0.768, 3.37, 34.261], ["Cu", 0.722, 5.915, 34.314], ["Cu", 2.933, 2.13, 34.261]]}, "run_times": ["r²SCAN relaxation of a bulk crystal, in our DFT code, 2 runs (1 to 2 atoms): 4 to 6 s each on 8 vCPUs (AMD EPYC).", "r²SCAN relaxation of the bulk crystals on their common plane lattice, in our DFT code (1 atoms): 93 s on 8 vCPUs (AMD EPYC).", "search for the stack's forms with the learned potentials PET-MAD-XS and PET-MAD, 2 runs (86 atoms): 446 to 472 s each on 16 vCPUs (Intel Xeon).", "r²SCAN relaxation of the stack, in our DFT code, 6 runs (82 to 86 atoms): 18 to 37 s each on one H200.", "r²SCAN single point of a strained bulk crystal, in our DFT code (1 atoms): 40 s on 8 vCPUs (AMD EPYC).", "r²SCAN single point, in our DFT code, 3 runs (61 to 86 atoms): 40 to 81 s each on one H200.", "r²SCAN relaxation of one of the parted halves, in our DFT code (61 atoms): 17 s on one H200.", "PBEsol relaxation of a bulk crystal, in our DFT code (1 atoms): 6 s on 8 vCPUs (AMD EPYC).", "PBEsol single point, in our DFT code, 2 runs (61 to 86 atoms): 25 to 42 s each on one H200.", "RPBE relaxation of a bulk crystal, in our DFT code (1 atoms): 6 s on 8 vCPUs (AMD EPYC).", "RPBE single point, in our DFT code, 2 runs (61 to 86 atoms): 22 to 38 s each on one H200.", "r²SCAN relaxation of one of the parted halves, in our DFT code (25 atoms): 42 s on 16 vCPUs (AMD EPYC).", "r²SCAN single point, in our DFT code (25 atoms): 363 s on 16 vCPUs (AMD EPYC).", "PBEsol single point, in our DFT code (25 atoms): 232 s on 16 vCPUs (Intel Xeon).", "RPBE single point, in our DFT code (25 atoms): 182 s on 16 vCPUs (AMD EPYC).", "r²SCAN transmission in our DFT code, 2 runs (136 atoms): 53 to 54 s each on one H200.", "PBEsol transmission in our DFT code (136 atoms): 60 s on one H200.", "LAK transmission in our DFT code (136 atoms): 65 s on one H200."]}